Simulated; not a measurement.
{"formula": "Cs6PtCl2", "space_group": "Pnnm", "property": "Bader charges", "method": {"name": "r²SCAN+rVV10, with Bader's analysis of the density", "program": "our DFT code", "known_error": "In our tests on over 100 crystals, our DFT code's and VASP's mean charges of an element differed by 0.01 e in the median, and by about 0.3 e at most, in perchlorates, where our DFT code's match a calculation with all the electrons."}, "notes": ["Sites are numbered by element in the order of the structure's list, and are given only where an element's atoms differ by 0.05 e or more.", "A Bader charge is not an oxidation state: in a salt it's usually smaller, and in an alloy it also counts how the atoms share the space.", "Our own script averages the atoms' charges, and gives any maximum of the density on a bond between two like atoms of a non-metal or metalloid to those atoms.", "Electrons between the atoms, as in an electride, count as an atom's unless the density has a maximum there.", "The values leave out spin–orbit coupling."], "caution": "The crystal's structure or ground state is in some doubt; see the notes after the results.", "values": {"mean_charges_e": {"Cs": 0.54, "Pt": -1.45, "Cl": -0.9}, "charges_of_unlike_sites_e": {"Cs1": 0.36, "Cs2": 0.63}, "mean_basin_volumes_Å3": {"Cs": 63.3, "Pt": 53.3, "Cl": 42.0}}, "structure": {"cell": {"a": 8.645, "b": 8.595, "c": 14.091}, "sites": [["Cs", "4g", 0.2019, 0.3303, 0], ["Cs", "8h", 0.2233, 0.8335, 0.1658], ["Pt", "2a", 0, 0, 0], ["Cl", "4f", 0, 0.5, 0.1862]], "relaxed_in": "r²SCAN+rVV10", "starting_structure": "a calculated one from the Alexandria database"}, "ground_state": {"method": "r²SCAN+rVV10", "program": "our DFT code", "energy_above_hull_meV_per_atom": 86, "magnetic_order": "none"}, "notes_on_the_results": {"notes": ["The remaining notes are on the crystal's structure and ground state.", "The ground state's bands, in r²SCAN+rVV10, touch or overlap only slightly, and that functional can close a real gap."]}, "run_times": {"this_property": ["Our DFT code, r²SCAN+rVV10 single point with Bader charges (18 atoms, 90 k-points): 30 s on 16 vCPUs (AMD EPYC)."]}}